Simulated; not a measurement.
{"formula": "La5Ir2Ge5", "space_group": "C2/m", "property": "Bader charges", "method": {"name": "r²SCAN, with Bader's analysis of the density", "program": "our DFT code", "known_error": "In our tests on over 100 crystals, our DFT code's and VASP's mean charges of an element differed by 0.01 e in the median, and by about 0.3 e at most, in perchlorates, where our DFT code's match a calculation with all the electrons."}, "notes": ["Sites are numbered by element in the order of the structure's list, and are given only where an element's atoms differ by 0.05 e or more.", "A Bader charge is not an oxidation state: in a salt it's usually smaller, and in an alloy it also counts how the atoms share the space.", "Our own script averages the atoms' charges, and gives any maximum of the density on a bond between two like atoms of a non-metal or metalloid to those atoms.", "Electrons between the atoms, as in an electride, count as an atom's unless the density has a maximum there.", "The values leave out spin–orbit coupling."], "values": {"mean_charges_e": {"La": 1.48, "Ir": -1.38, "Ge": -0.92}, "charges_of_unlike_sites_e": {"La1": 1.57, "La2": 1.48, "La3": 1.43, "Ge1": -1.02, "Ge2": -0.59, "Ge3": -1.21}, "mean_basin_volumes_Å3": {"La": 23.0, "Ir": 25.4, "Ge": 27.0}}, "structure": {"cell": {"a": 15.628, "b": 4.296, "c": 11.43, "beta": 128.38}, "sites": [["La", "2a", 0, 0, 0], ["La", "4i", 0.3009, 0, 0.4119], ["La", "4i", 0.3778, 0, 0.1863], ["Ir", "4i", 0.3843, 0, 0.7294], ["Ge", "2c", 0, 0, 0.5], ["Ge", "4i", 0.0557, 0, 0.3157], ["Ge", "4i", 0.3015, 0, 0.859]], "relaxed_in": "r²SCAN", "starting_structure": "a calculated one from the Alexandria database"}, "ground_state": {"method": "r²SCAN", "program": "our DFT code", "energy_above_hull_meV_per_atom": 84, "magnetic_order": "none"}, "run_times": {"this_property": ["Our DFT code, r²SCAN single point with Bader charges (12 atoms, 300 k-points): 26 s on 16 vCPUs (Intel Xeon)."]}}